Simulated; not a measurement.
{"formula": "FeScF5", "space_group": "P2_1/c", "property": "effective masses", "method": {"name": "r²SCAN+U without spin–orbit coupling or phonons, as the bare bands' conductivity masses, averaged over each edge's carriers at 300 K", "program": "The DFT code and BoltzTraP2 26.3.1"}, "notes": ["A carrier's mass is the harmonic mean over directions.", "The distance to the next band is the least at one k-point, among the states within 0.1 eV of the edge.", "The moments are held in their order, which a real crystal may have lost at 300 K. Another order, even of nearly the same energy, can halve or double a heavy mass.", "Values are capped at 50 mₑ. A heavier mass is only rough, and the interpolation's noise can make it far too light.", "These masses can depend strongly on the U, and with the same U two codes differed by a quarter in one of our tests. Real carriers in such a crystal may hop as small polarons, which are left out.", "Coordinates of k are in the reciprocal axes of the conventional cell.", "The remaining notes are on the crystal's structure and ground state.", "In our tests on five chlorides and bromides, the gap in r²SCAN with a U was up to 1.5 eV too narrow. We have tested no fluoride, whose gap may be several eV too narrow.", "r²SCAN+U can choose the wrong magnetic order, or give one to a crystal that really has none."], "caution": "Some of these results are doubtful; see the notes after them.", "structure": {"cell": {"a": 5.384, "b": 10.018, "c": 7.849, "beta": 108.1}, "sites": [["Fe", "4e", 0.0072, 0.0018, 0.2865], ["Sc", "4e", 0.4154, 0.2411, 0.1258], ["F", "4e", 0.1313, 0.1098, 0.1065], ["F", "4e", 0.153, 0.1069, 0.5296], ["F", "4e", 0.2843, 0.6303, 0.8361], ["F", "4e", 0.3268, 0.5951, 0.2847], ["F", "4e", 0.3841, 0.2059, 0.8675]], "relaxed_in": "r²SCAN+U (U = 2.5 eV on Fe)", "starting_structure": "a calculated one from the Alexandria database"}, "values": {"electron_mass_mₑ": "over 50", "electron_masses_by_direction_mₑ": {"at 7° from a": 31, "at 7° from the normal to the ab plane": "over 50", "along b": "over 50"}, "electron_density_of_states_mass_mₑ": 19, "effective_density_of_conduction_states_at_300_K_per_cm3": 2.1e+21, "conduction_bottom_at": "zone-boundary point k = (0.5, 0.5, 0)", "distance_to_the_next_conduction_band_of_its_spin_eV": 0.04, "hole_mass_mₑ": "over 50", "hole_masses_by_direction_mₑ": {"along c": 22, "normal to the bc plane": "over 50", "along b": "over 50"}, "hole_density_of_states_mass_mₑ": 23, "effective_density_of_valence_states_at_300_K_per_cm3": 2.9e+21, "valence_top_at": "zone-boundary point k = (0, 0.5, 0.5)", "distance_to_the_next_valence_band_of_its_spin_eV": 0.04}, "ground_state": {"method": "r²SCAN+U", "program": "dft", "energy_above_hull_meV_per_atom": 54, "magnetic_order": "antiferromagnetic", "kind_of_order_is_decided_in_this_method": false}, "notes_on_the_results": {"notes": ["Electrons, whose edge lies at the zone-boundary point k = (0.5, 0.5, 0): 31.1 mₑ at 7° from a, 79 at 7° from the normal to the ab plane and 620 along b, with a harmonic mean of 65. Their density-of-states mass, with all bands and valleys, is 19.0 mₑ. At the edge's own wavevector, the next band of its spin lies 0.05 eV higher. Among the states within 0.1 eV of the edge, that vertical distance falls to about 0.04 eV.", "Holes, whose edge lies at the zone-boundary point k = (0, 0.5, 0.5): 22.1 mₑ along c, 5200 normal to the bc plane and over 100000 along b, with a harmonic mean of 66. Their density-of-states mass, with all bands and valleys, is 23.5 mₑ. At the edge's own wavevector, the next band of its spin lies 0.10 eV lower. Among the states within 0.1 eV of the edge, that vertical distance falls to about 0.04 eV.", "HSE06 puts the conduction bottom at zone-boundary point k = (0.5, 0, −0.5), so the electrons' masses may differ from these.", "HSE06 puts the valence top at zone-boundary point k = (0.5, 0, −0.5), so the holes' masses may differ from these.", "The remaining notes are on the crystal's structure and ground state.", "The magnetic order is undecided, since the lowest states are too close to rank with confidence."], "on_the_method": {"known_error": "We have no test on magnets or on bands as narrow as its electrons' and holes', whose masses depend strongly on the functional and the U, and whose real carriers often hop as small polarons."}}, "run_times": {"this_property": ["r²SCAN+U single point with band energies, 4 runs (28 atoms, 108 k-points, spin-polarised): from 51 s (bands at 74 k-points) to 2.4 min (bands at 320 k-points) on 16 vCPUs (AMD EPYC), summing to 6.6 min.", "BoltzTraP2, band interpolation and Boltzmann transport (28 atoms, 24 bands, 145 irreducible k-points): 6 s on 4 vCPUs (AMD EPYC).", "Together these used 1.8 vCPU-hours."]}}